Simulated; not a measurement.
{"formula": "Sr5Ru4O15", "space_group": "P-3c1", "property": "band gap and magnetic moments under pressure", "method": {"name": "r²SCAN, from cells of slightly less and more volume with the shape and atoms relaxed, at 0 K", "program": "dft", "known_error": "In our tests of r²SCAN on nine mostly stiff crystals without moments, the gap's dE/d ln V was on average 1.0 eV from the measured one and its dE/dP 7 meV per GPa, though a soft crystal's error per GPa can be many times that, and those tests say nothing of a magnet's slopes."}, "notes": ["The remaining notes are on the crystal's structure and ground state.", "r²SCAN can choose the wrong magnetic order, or give one to a crystal that really has none."], "caution": "Some of these results are doubtful; see the notes after them.", "structure": {"cell": {"a": 5.563, "c": 22.445}, "sites": [["Sr", "2a", 0, 0, 0.25], ["Sr", "4d", "1/3", "2/3", 0.037], ["Sr", "4d", "1/3", "2/3", 0.3567], ["Ru", "4c", 0, 0, 0.0945], ["Ru", "4d", "1/3", "2/3", 0.1992], ["O", "6f", 0.4582, 0, 0.25], ["O", "12g", 0.1258, 0.3377, 0.6529], ["O", "12g", 0.1231, 0.3288, 0.4455]], "relaxed_in": "r²SCAN", "starting_structure": "a guess, made by putting other elements into another crystal's structure, and relaxing or resizing it with learned potentials"}, "values": {"gap_slope_with_pressure_meV_per_GPa": -23.6, "gap_slope_with_log_volume_eV": 3.08, "least_direct_gap_slope_with_log_volume_eV": 3.08, "log_moment_slope_with_log_volume": 0.49, "hydrostatic_bulk_modulus_GPa": 130}, "ground_state": {"method": "r²SCAN", "program": "dft", "energy_above_hull_meV_per_atom": 0, "band_gap_eV": 0.78, "magnetic_order": "antiferromagnetic"}, "notes_on_the_results": {"notes": ["With 2% less and more volume (steps of 0.02 in ln V), and the shape and atoms relaxed, in the same magnetic order, the pressure changes by +2.74 and −2.48 GPa, which is a bulk modulus of 130 GPa. Each 1% of volume changes a by 0.27% and c by 0.45%.", "The r²SCAN gap changes by −61 meV when squeezed and by +62 meV when stretched, so dE/d ln V is 3.08 eV and dE/dP is −23.6 meV per GPa.", "The gap stays direct, so the least direct gap has nearly the same slope.", "The integral of the spin density's size, which is 0.43 μB per atom, changes by −1.02% when squeezed and by +0.95% when stretched, so d ln m/d ln V is 0.49.", "Its elastic constants didn't settle whether the structure is mechanically stable, and these results are for it with its symmetry kept.", "The remaining notes are on the crystal's structure and ground state.", "Without a U, the gap in r²SCAN of a compound with moments on an open d shell can be several times too narrow.", "The ground state leaves out spin–orbit coupling, which is strong on Ru, and can change or remove the moments, and with them the order and any gap."]}, "run_times": {"this_property": ["r²SCAN relaxation in a fixed cell, 5 runs (48 atoms, 98 k-points, spin-polarised): from 2.4 min (3 steps) to 4.6 min (6 steps) on 16 vCPUs (AMD EPYC), summing to 17 min.", "r²SCAN single point with band energies, 3 runs (48 atoms, 98 k-points, spin-polarised): from 84 s (bands at 14 k-points) to 95 s (bands at 15 k-points) on 16 vCPUs (AMD EPYC), summing to 4.4 min.", "Together these used 5.7 vCPU-hours."]}}